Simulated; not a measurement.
{"formula": "C14H40N6O16", "space_group": "P-1", "property": "refractive index and optical absorption", "method": {"name": "r²SCAN+rVV10 by independent particles, moved to HSE06's gap, without excitons, local fields, phonons or spin–orbit coupling", "program": "dft", "known_error": "In our tests on three crystals of molecules or rare-gas atoms the refractive index was 6 to 9% too high, partly because their relaxed cells are denser than the measured ones."}, "notes": ["Local fields, which are strong in a molecule or a molecular ion, would lower the index most along its bonds, and can halve the birefringence, though they hardly changed a carbonate's.", "The onsets rest on HSE06's gap, which is too narrow in such crystals, and leave out excitons, which lower a real edge and so take back much of that error, or reverse it. In our two tests, that gap lay 0.3 and 0.4 eV above the measured edge of absorption.", "Coordinates of k are in the reciprocal axes of the conventional cell.", "The remaining notes are on the crystal's structure and ground state.", "In a crystal of molecules, the gap in r²SCAN+rVV10 was typically 35 to 45% narrower than by G₀W₀ in our tests."], "caution": "Some of these results are doubtful; see the notes after them.", "structure": {"cell": {"a": 8.476, "b": 9.018, "c": 9.241, "alpha": 65.24, "beta": 71.39, "gamma": 84.38}, "sites": [["C", "2i", 0.0531, 0.4287, 0.4853], ["C", "2i", 0.1792, 0.2155, 0.1085], ["C", "2i", 0.2239, 0.0186, 0.3702], ["C", "2i", 0.2432, 0.2695, 0.9207], ["C", "2i", 0.2571, 0.8079, 0.0537], ["C", "2i", 0.2984, 0.7212, 0.9321], ["C", "2i", 0.34, 0.8972, 0.4489], ["H", "2i", 0.0143, 0.3694, 0.9061], ["H", "2i", 0.0547, 0.1576, 0.1611], ["H", "2i", 0.0814, 0.0643, 0.7938], ["H", "2i", 0.104, 0.9587, 0.4017], ["H", "2i", 0.1994, 0.1759, 0.6303], ["H", "2i", 0.1606, 0.4218, 0.7188], ["H", "2i", 0.1658, 0.5074, 0.8507], ["H", "2i", 0.1741, 0.3181, 0.1435], ["H", "2i", 0.2017, 0.1152, 0.4152], ["H", "2i", 0.2121, 0.6921, 0.4861], ["H", "2i", 0.2354, 0.1684, 0.8874], ["H", "2i", 0.3014, 0.8695, 0.5823], ["H", "2i", 0.3208, 0.0063, 0.1374], ["H", "2i", 0.3723, 0.7577, 0.3081], ["H", "2i", 0.3715, 0.3169, 0.8705], ["H", "2i", 0.4069, 0.1582, 0.1534], ["H", "2i", 0.4075, 0.6585, 0.4998], ["H", "2i", 0.3837, 0.4266, 0.4031], ["H", "2i", 0.4689, 0.9457, 0.393], ["H", "2i", 0.4755, 0.6191, 0.7266], ["O", "2i", 0.0016, 0.3495, 0.4256], ["O", "2i", 0.1079, 0.8296, 0.116], ["O", "2i", 0.1803, 0.646, 0.9342], ["O", "2i", 0.1856, 0.062, 0.711], ["O", "2i", 0.1853, 0.4044, 0.5267], ["O", "2i", 0.3809, 0.8492, 0.0795], ["O", "2i", 0.4467, 0.7315, 0.8404], ["O", "2i", 0.4959, 0.5594, 0.6537], ["N", "2i", 0.14, 0.4016, 0.8422], ["N", "2i", 0.2935, 0.0965, 0.1852], ["N", "2i", 0.3342, 0.7411, 0.4318]], "relaxed_in": "r²SCAN+rVV10", "starting_structure": "a measured one from the Crystallography Open Database"}, "values": {"refractive_index_at_long_wavelengths": 1.56, "electronic_permittivity": 2.42, "refractive_index_at_589_nm": 1.57, "refractive_index_at_589_nm_by_polarisation": {"at 54° from b": 1.5, "at 40° from c": 1.57, "at 14° from a": 1.64}, "birefringence_at_long_wavelengths": 0.132, "birefringence_at_589_nm": 0.141, "abbe_number": 62, "onset_of_direct_absorption_at_1_per_μm_eV": 5.67, "onset_above_band_gap_eV": 0.5, "onset_of_direct_absorption_at_10_per_μm_eV": 6.57, "direct_absorption_at_589_nm_per_μm": 0, "efficiency_of_an_ideal_solar_cell_0.5_μm_thick_by_direct_absorption_percent": 0.0}, "ground_state": {"method": "r²SCAN+rVV10", "program": "dft", "energy_above_hull_meV_per_atom": 101, "magnetic_order": "none"}, "notes_on_the_results": {"notes": ["Every transition is moved up by 1.31 eV, which makes the least direct gap 5.19 eV, as in HSE06. That is also its band gap, to within 0.02 eV.", "The transition across r²SCAN+rVV10's least direct gap, at the zone-boundary point k = (0, 0, 0.5), is forbidden or nearly so: its Kane energy 2|p|²/m is under 0.01 eV. The first transition at that point whose mean Kane energy is 1 eV or more lies 1.72 eV higher.", "Direct absorption that is under 1 per μm, but can still matter in a thick piece, begins at the least direct gap of 5.19 eV.", "Some polarisation reaches 1 per μm at 5.60 eV, but from 5.72 to 6.18 eV none does, and only at 6.56 eV do they all. The first polarisation lies at 45° from a and the last at 45° from b, 41° apart. In between, the strongest absorption falls back to 0.02 per μm, at 6.04 eV.", "Up to 12 eV, the mean ε₂, smoothed by 0.1 eV, has peaks of 2.3 at 7.0 eV, 1.7 at 9.6 eV and 1.7 at 10.2 eV.", "A weaker band lies below the main absorption, and the onset at 1 per μm may be either's.", "The remaining notes are on the crystal's structure and ground state.", "Its volume ends 5% smaller than in the measured structure from which it began. The calculation leaves out thermal and zero-point expansion."]}, "run_times": {"this_property": ["HSE06 single point with band energies (76 atoms, 8 k-points, bands at 4 k-points): 32 s on 16 vCPUs (Intel Xeon).", "r²SCAN+rVV10 single point with independent-particle optics (76 atoms, 36 k-points, 273 bands, k·p interpolation between the k-points): 58 s on 16 vCPUs (Intel Xeon).", "r²SCAN+rVV10 single point with independent-particle optics (76 atoms, 36 k-points, 1 k-point for the optics, 107 empty bands): 70 s on 16 vCPUs (Intel Xeon).", "Together these used 43 vCPU-minutes."]}}